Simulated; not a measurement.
{"formula": "Sr3P6O6N8", "space_group": "P-3", "property": "point defect", "of": {"defect": "F on O's site"}, "method": {"name": "DD-RSH-CAM supercell at one k-point, with the atoms held where r²SCAN left them after a search in PBEsol, and corrected for its size", "program": "VASP 6.6.1, with our DFT code for the band gap and the permittivities, and pydefect 0.10.1 for the correction", "known_error": "Seventeen donors' levels were 0.19 eV from measured ones on average, but the six deeper than 0.1 eV were 0.4 off and the worst 1.7."}, "notes": ["Charges from +1 to −3 were calculated, in a supercell of 69 atoms whose images lie 9.5 Å apart. There, at one mean-value k-point, away from Γ, VASP relaxed 18 defect structures with PBEsol, and then, with r²SCAN, the best at each charge that the defect held. A relaxation stops, often at its first step in the second functional, once it is predicted to gain under 4 meV more in the first or 8 meV in the second, and that gain is counted. One that runs out of steps may have up to 50 meV left. The size correction (after Kumagai and Oba) uses a static permittivity of 9.9 to 12.9 by axis.", "The study in r²SCAN has these doubts. A charge more negative than −1 would be unusual for this defect, and isn't counted. Its last electrons may be trapped on the host's atoms beside it. Whether a charge more negative than −1 is stable isn't known, since that turns on an energy that this method can't give. The hybrid ran only on its structures, so a level beside a charge of −3 isn't settled here either.", "Only the nearest neighbours are listed, so longer bonds may be left out.", "In our tests on nine oxides of Zn, Cd or main-group metals, DD-RSH-CAM's gap was always wider than the measured one, by 0.7 eV on average. So this gap may be too wide, and levels may lie nearer one edge or both than is given.", "The remaining notes are on the crystal's structure and ground state.", "The gap in r²SCAN is typically 20 to 30% too narrow, by our tests."], "caution": "Some of these results are doubtful; see the notes after them.", "values": {"host_band_gap_eV": 7.37, "stable_charges": [1, -1], "further_charges_may_be_stable": true, "transition_levels": [{"charges": "+1/-1", "above_valence_band_eV": 4.08, "below_conduction_band_eV": 3.29}]}, "structure": {"cell": {"a": 7.312, "c": 6.031}, "sites": [["Sr", "1a", 0, 0, 0], ["Sr", "2d", "1/3", "2/3", 0.1158], ["P", "6g", 0.176, 0.3982, 0.6104], ["O", "6g", 0.0739, 0.3641, 0.8387], ["N", "2d", "1/3", "2/3", 0.58], ["N", "6g", 0.0275, 0.3302, 0.3942]], "relaxed_in": "r²SCAN", "starting_structure": "a measured one from the Crystallography Open Database"}, "ground_state": {"method": "r²SCAN", "program": "our DFT code", "energy_above_hull_meV_per_atom": 0, "magnetic_order": "none"}, "notes_on_the_results": {"notes": ["VASP then ran DD-RSH-CAM on five of the defect's structures and on the perfect cell, with the atoms held. Those are the states that were stable in r²SCAN or might become so, and the hybrid hasn't tested any other charge. The valence-band top is the perfect cell's highest level, moved by r²SCAN's step from its k-point to the true top, and the gap of 7.4 eV is DD-RSH-CAM's by our DFT code. DD-RSH-CAM's share of exact exchange falls from 100% at short range to 29% at long range, which is the inverse of the crystal's electronic permittivity, and is half way between at 0.3 Å.", "As the Fermi level rises through the gap, the defect's charge seems to go from +1 to −1, then −3. (+1/−1) lies 4.08 eV above the valence-band top and 3.29 eV below the conduction-band bottom. It takes more than one electron at once (negative U), and there the charge 0 lies 0.63 eV higher. (−1/−3) isn't settled, and came out 5.15 eV above the valence-band top and 2.22 eV below the conduction-band bottom. It takes more than one electron at once (negative U), and there the charge −2 lies 0.29 eV higher.", "Counting from the valence-band top, the study from r²SCAN's energies, in HSE06's gap of 6.0 eV, has (+1/−1) at 3.04 eV; (−1/−3) at 4.15 eV. That puts (+1/−1) 2.97 eV and (−1/−3) 1.86 eV below HSE06's conduction-band bottom. Not all of that study's levels are settled.", "At a charge of +1, it has 1 P at 1.62 Å, where O had 1 P at 1.53 Å. At a charge of −1, it has 3 Sr at 2.35 to 2.50 Å, 1 N at 2.57 Å, 2 O at 2.59 Å and 1 P at 2.68 Å, where O had 1 P at 1.53 Å and 1 Sr at 2.62 Å, and lies 1.1 Å off the site. At a charge of −3, it has 3 Sr at 2.37 to 2.44 Å, 2 O at 2.55 Å, 1 N at 2.57 Å and 2 P at 2.72 to 2.84 Å, where O had 1 P at 1.53 Å and 1 Sr at 2.62 Å, and lies 1.1 Å off the site, and one P atom has moved 1.2 Å off its site.", "At a charge of +1, DD-RSH-CAM leaves a force of 1.1 eV/Å, net of any in the perfect cell, on an atom, so that state might gain up to some tenths of an eV by relaxing."]}, "run_times": {"this_property": ["Our DFT code, r²SCAN DFPT permittivity and Born charges with their ground state (23 atoms, 4×4×4 k-mesh, further k-points of its own for the field's response): 27 s on 16 vCPUs (AMD EPYC).", "Our DFT code, RPA@r²SCAN dielectric matrix at one q-point with its ground state (23 atoms, 3 k-points, 1,165 empty bands, 150 eV screening cutoff): 29 s on 16 vCPUs (AMD EPYC).", "Our DFT code, DD-RSH-CAM single point (23 atoms, 3×3×3 k-mesh): 40 s on 16 vCPUs (AMD EPYC).", "Our DFT code, DD-RSH-CAM's screened stand-in single point with band energies (23 atoms, 3×3×3 k-mesh, bands at 2 k-points): 73 s on 16 vCPUs (AMD EPYC).", "Our DFT code, r²SCAN single point (23 atoms, 4×4×4 k-mesh): 12 s on 4 vCPUs (AMD EPYC).", "Our DFT code, HSE06 single point with band energies (23 atoms, 3×3×3 k-mesh, bands at 2 k-points): 49 s on 16 vCPUs (AMD EPYC).", "Our DFT code, r²SCAN single point with band energies (23 atoms, 80 k-points, bands at 4 k-points): 10 s on 4 vCPUs (AMD EPYC).", "Our DFT code, r²SCAN DFPT Γ-point phonons, permittivity and Born charges with their ground state (23 atoms, 4×4×4 k-mesh, further k-points of its own for the field's response): 53 s on 16 vCPUs (AMD EPYC).", "pydefect, finite-size charge corrections, 23 runs: 2 to 4 s each on 4 vCPUs (AMD EPYC), summing to 65 s.", "Its runs, timed or not, include those on the perfect crystal, and the semilocal search for the defect's structures."]}}